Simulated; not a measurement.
{"formula": "Ti5Ge3", "space_group": "P6_3/mcm", "property": "relaxed structure and ground state", "method": {"name": "PBEsol", "program": "dft", "in_general": "The crystal is relaxed with density functional theory in a plane-wave PAW code, using PBEsol, a GGA functional, with spin. DFT starts from a learned potential's guess (PET-MAD or PET-OMat) where that lies near the starting structure, and from the starting structure too where the guess goes far. A few collinear magnetic orders are tried wherever a moment survives, and the relaxation keeps the starting symmetry unless such an order lowers it. All this is at 0 K, for perfectly ordered crystals, without zero-point energy, spin–orbit coupling, a Hubbard U or long-range dispersion forces."}, "values": {"volume_Å3_per_atom": 15.66, "density_g_per_cm3": 6.06, "formation_energy_eV_per_atom": -0.767, "band_gap_eV": 0.0, "magnetic_order": "none"}, "structure": {"cell": {"a": 7.499, "c": 5.146}, "sites": [["Ti", "4d", "1/3", "2/3", 0], ["Ti", "6g", 0.2501, 0, 0.25], ["Ge", "6g", 0.6101, 0, 0.25]], "relaxed_in": "PBEsol", "starting_structure": "a measured one from the Crystallography Open Database", "before_relaxation": {"space_group": "P6_3/mcm", "cell": {"a": 7.537, "c": 5.223}, "sites": [["Ti", "4d", "1/3", "2/3", 0], ["Ti", "6g", 0.23, 0, 0.25], ["Ge", "6g", 0.6, 0, 0.25]]}}, "measured": ["Measured at an unlisted temperature: a = 7.537 Å and c = 5.223 Å (Journal of Metals 3, 772, 1951; COD 1539020). The relaxed volume is 2.5% smaller. In the measured cell, the relaxed fractional coordinates put every atom within 0.16 Å of its measured place."], "notes_on_the_results": {"notes": ["Relaxed Ti₅Ge₃: space group P6_3/mcm, 16 atoms in the primitive cell, 15.66 Å³ per atom, 6.06 g/cm³", "Neighbours: Ti1 has 8 Ti (2 at 2.57 and 6 at 3.14 Å) and 6 Ge at 2.65 Å. Ti2 has 5 Ge (2 at 2.57, 1 at 2.70 and 2 at 2.78 Å) and 10 Ti (4 at 3.14, 4 at 3.18 and 2 at 3.25 Å). Ge has 9 Ti at 2.57 to 2.78 Å and 2 Ge at 3.06 Å.", "Formation energy: −0.767 eV per atom, from ω-Ti (space group P6/mmm; PBEsol puts this form 14 meV per atom lower than hcp Ti) and Ge (space group Fd-3m).", "Magnetism: no moments. No lower state came from starting with parallel spins.", "Band gap (PBEsol): none, so it is a metal. The density of states at the Fermi level, averaged over about 0.1 eV, is 0.59 per eV per atom."]}, "run_times": {"this_calculation": ["PBEsol single point, 5 runs (16 atoms): from 11 s (175 k-points, spin-polarised, light settings) to 72 s (490 k-points) on 4 vCPUs, summing to 2.7 min.", "PBEsol relaxation (16 atoms, 175 k-points, 5 steps): 10 s on 4 vCPUs (AMD EPYC).", "PBEsol single point with band energies (16 atoms, 216 k-points, bands at 104 k-points): 21 s on 16 vCPUs (Intel Xeon).", "Together these used 17 vCPU-minutes."]}}